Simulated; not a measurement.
{"formula": "ZrO2", "space_group": "P2_1/c", "property": "point defect", "of": {"defect": "C on O's site", "site": ["O", "4e", 0.0503, 0.7573, 0.0222]}, "method": {"name": "r²SCAN supercell at one k-point, searched from several starting structures in PBEsol, corrected for its size, and set against HSE06's band edges", "program": "VASP 6.6.1, with our DFT code for the band edges and the permittivity, and pydefect 0.10.1 for the correction", "known_error": "Twenty-four acceptors' levels were 0.26 eV from measured ones on average, and mostly too deep; formation energies were 0.5 eV off for Schottky and Frenkel pairs, nearly all in halides, and a like calculation of neutral oxygen vacancies was 0.8 eV off."}, "notes": ["No charge more positive than +4 was calculated, though it may reach one, so a level may be missing, and the formation energy too high. Only the nearest neighbours are listed, so longer bonds may be left out. HSE06 often makes so wide a gap too narrow, by a few tenths of an eV or, in the widest, by over 2 eV, so levels may lie further from one edge or both than is given, and one just inside the true gap may be missed. The edges' error also passes into the formation energies of charged states, and of those with a shallow or localised carrier.", "The remaining notes are on the crystal's structure and ground state.", "The gap in r²SCAN is typically 20 to 30% too narrow, by our tests."], "caution": "Some of these results are doubtful; see the notes after them.", "values": {"host_band_gap_eV": 5.21, "stable_charges": null, "transition_levels": [{"charges": "+4/+3", "above_valence_band_eV": 2.34, "below_conduction_band_eV": 2.87}, {"charges": "+3/+2", "above_valence_band_eV": null, "below_conduction_band_eV": null}, {"charges": "+2/+1", "above_valence_band_eV": null, "below_conduction_band_eV": null}, {"charges": "+1/-1", "above_valence_band_eV": 2.8, "below_conduction_band_eV": 2.41}, {"charges": "-1/-2", "above_valence_band_eV": 2.83, "below_conduction_band_eV": 2.38}], "formation_energy_with_fermi_level_at_valence_band_top_eV": {"+4": -6.2, "+3": -3.86, "+2": null, "+1": 1.65, "0": 4.46, "-1": 7.24, "-2": 10.07}, "formation_energy_with_fermi_level_in_mid_gap_eV": null, "growth_for_these_energies": {"favours_the_defect": "most", "chemical_potentials_from_elements_at_0_K_eV": {"C": 0.0, "O": -4.61}, "in_equilibrium_with": ["elemental C", "solid ZrC from the Materials Project"]}, "unpaired_electrons": {"+4": 0, "+3": 1, "+2": 0, "+1": 1, "-1": 1, "-2": 0}}, "structure": {"cell": {"a": 5.154, "b": 5.226, "c": 5.331, "beta": 99.41}, "sites": [["Zr", "4e", 0.2239, 0.0421, 0.2903], ["O", "4e", 0.0503, 0.7573, 0.0222], ["O", "4e", 0.4311, 0.1671, 0.6554]], "relaxed_in": "r²SCAN", "starting_structure": "a calculated one from the Open Quantum Materials Database"}, "ground_state": {"method": "r²SCAN", "program": "our DFT code", "energy_above_hull_meV_per_atom": 0, "magnetic_order": "none"}, "notes_on_the_results": {"notes": ["Charges from +4 to −2 were calculated, in a supercell of 72 atoms whose images lie 9.6 Å apart. There, at one mean-value k-point, away from Γ, VASP relaxed 28 defect structures with PBEsol, and then, with r²SCAN, the best at each charge that the defect held. A relaxation stops, often at its first step in the second functional, once it is predicted to gain under 4 meV more in the first or 8 meV in the second, and that gain is counted. One that runs out of steps may have up to 50 meV left. The size correction (after Kumagai and Oba) uses a static permittivity of 17 to 23 by axis. Of two sites it is on the one that is lowest at a charge of −2, by 0.94 eV in PBEsol. Its other charges were started only there, and on another site its levels may differ.", "Aligned by the mean electrostatic potential, HSE06's valence-band top lies 0.70 eV below r²SCAN's, and its conduction-band bottom 0.36 eV above r²SCAN's, whose gap is 4.15 eV with the supercell's settings. Unless it is said below, a deep level stays put while those edges move, so its depth changes by that edge's shift.", "The level (+1/−1) takes more than one electron at once, but there the charge 0 lies 0.02 eV higher, so near that a negative U isn't shown.", "At a charge of −2, it has 4 Zr at 2.11 to 2.17 Å and 2 O at 2.65 to 2.69 Å, where O had 4 Zr at 2.15 to 2.27 Å and 2 O at 2.55 to 2.59 Å. At a charge of −1, with one unpaired electron and 54% of the atoms' spin on one C, it has 4 Zr at 2.16 to 2.27 Å and 2 O at 2.68 Å, where O had 4 Zr at 2.15 to 2.27 Å and 2 O at 2.55 to 2.59 Å. At a charge of +1, with one unpaired electron and 70% of the atoms' spin on one C and one O, it has 2 O at 1.41 to 2.65 Å and 2 Zr at 2.17 to 2.22 Å, where O had 4 Zr at 2.15 to 2.27 Å and 2 O at 2.55 to 2.59 Å (of which 2 Zr are now 2.41 to 2.49 Å away), and lies 0.5 Å off the site. At a charge of +3, with one unpaired electron and 49% of the atoms' spin on one C, it has 2 O at 1.36 to 1.40 Å and 1 Zr at 2.22 Å, where O had 4 Zr at 2.15 to 2.27 Å and 2 O at 2.55 to 2.59 Å (of which 3 Zr are now 2.49 to 3.71 Å away and 2 O are now 3.11 to 3.93 Å away), and lies 1.7 Å off the site. At a charge of +4, it has 3 O at 1.42 to 1.51 Å, where O had 4 Zr at 2.15 to 2.27 Å and 2 O at 2.55 to 2.59 Å (of which 4 Zr are now 2.60 to 4.28 Å away and 2 O are now 2.80 to 3.81 Å away), and lies 1.9 Å off the site.", "At a charge of +2 it or the atoms near it can rearrange, but the best such structure that was found misses being stable by 0.28 eV where it comes nearest: it has 1 O at 1.30 Å and 2 Zr at 2.21 to 2.32 Å, where O had 4 Zr at 2.15 to 2.27 Å and 2 O at 2.55 to 2.59 Å (of which 2 Zr are now 3.09 to 3.55 Å away and 2 O are now 2.82 to 3.60 Å away), and lies 1.4 Å off the site.", "The following capture's numbers are only for information, and aren't settled, since the energy of one of its two charges isn't. At a charge of +2 the defect can capture an electron from the conduction-band bottom, which frees 2.74 eV. The atoms then rearrange, by 9.2 amu^½ Å in mass-weighted distance, and give 1.76 eV to phonons, so the emission peaks at 0.98 eV. Of that relaxation, 0.31 eV is the correction for the cell's size, mostly for the ions' polarisation beyond it. The motion and its forces are only those within the cell. An atom moves by 1.5 Å or more, so that distance is too long if a like site lies nearer. By the forces that set off that motion, the phonons' mean energy is 61 meV, and so the Huang–Rhys factor is 29. That makes the band 0.77 eV wide at half its height in the cold, and 0.85 eV at 300 K. The two states' parabolas cross 0.14 eV up, which is the classical barrier to capture without light. Any error in HSE06's gap passes into these energies. This capture is at the level (+2/+1), 2.47 eV above the valence-band top and 2.74 eV below the conduction-band bottom. That isn't among the levels above, since the state at a charge of +2 misses being stable by 0.28 eV where it comes nearest. In that state, it has 1 O at 1.30 Å and 2 Zr at 2.21 to 2.32 Å, where O had 4 Zr at 2.15 to 2.27 Å and 2 O at 2.55 to 2.59 Å (of which 2 Zr are now 3.09 to 3.55 Å away and 2 O are now 2.82 to 3.60 Å away), and lies 1.4 Å off the site.", "The closed shell at a charge of +2 came out unstable beside a stable open one, from whose structure it wasn't started. So a lower form or spin of it may have been missed, and its energy and levels aren't settled. That charge may be the lowest in mid-gap, so the energy there isn't settled.", "These numbers aren't settled, and are only for information. The charges that came out stable are +4, +3, +1, −1 and −2. With the Fermi level at the valence-band top, the formation energy came out at −0.82 eV at a charge of +2. Counted from the valence-band top, the runs put the level (+3/+1) at 2.75 eV. In mid-gap the formation energy came out at 3.95 eV.", "O₂ is taken as no richer than at 1000 K and 1 bar, and all else is at 0 K. With the Fermi level less than 1.55 eV above the valence-band top, or less than 0.17 eV below the conduction-band bottom, its energy is below zero, so it would form until it had pushed the Fermi level back.", "The remaining notes are on the crystal's structure and ground state.", "The crystal's relaxation moved far from the starting structure."]}, "run_times": {"this_property": ["Our DFT code, r²SCAN single point (12 atoms, 72 k-points): 22 s on 4 vCPUs (Intel Xeon).", "Our DFT code, HSE06 single point with band energies (12 atoms, 40 k-points, bands at 3 k-points): 31 s on 16 vCPUs (AMD EPYC).", "Our DFT code, r²SCAN single point with band energies (12 atoms, 126 k-points, bands at 4 k-points): 12 s on 4 vCPUs (Intel Xeon).", "Our DFT code, r²SCAN DFPT Γ-point phonons, permittivity and Born charges with their ground state (12 atoms, 72 k-points, further k-points of its own for the field's response): 23 s on 16 vCPUs (AMD EPYC).", "pydefect, finite-size charge corrections, 32 runs: 2 to 4 s each on 4 vCPUs (AMD EPYC), summing to 86 s.", "Its runs, timed or not, include those on the perfect crystal, and any on an element, but not those behind its hull of competing phases."]}}